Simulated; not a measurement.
{"formula": "LaMg8Zn4", "space_group": "I4/mmm", "property": "relaxed structure and formation energy", "method": {"name": "r²SCAN", "program": "dft", "known_error": "On alloys and other crystals with few anions or none in our tests, it missed measured formation enthalpies by 0.05 eV per atom and volumes by 1.5% on average. Its competing phases and elements may have used one too. Put on one zero, their energies agreed within 0.13 meV per atom in nine of ten, but about one magnetic run in fifty ended in another state."}, "notes": ["A learned potential took the relaxation's first steps, and DFT finished it. No distortion of lower symmetry was looked for, except any that an order of spins or orbitals brings, so the crystal may be unstable against one.", "The hull is built from a list of measured and predicted phases of these elements, in the same method. Most of those were relaxed by a learned potential and then loosely by DFT, which in a few left the potential's cell as it was.", "The states at the Fermi level are averaged over about 0.1 eV.", "A label such as Mg1 counts that element's sites, in the structure's order.", "The formation energy is relative to double hcp La, hcp Mg and hcp Zn.", "Our list of phases has no other structure of this formula, so none was compared."], "values": {"formation_energy_eV_per_atom": -0.171, "energy_above_hull_meV_per_atom": 0, "cohesive_energy_eV_per_atom": 1.98, "band_gap_eV": 0.0, "states_at_fermi_level_per_eV_per_atom": 0.3, "unenhanced_sommerfeld_coefficient_mJ_per_K2_per_mol_of_atoms": 0.71, "density_g_per_cm3": 3.74, "volume_Å3_per_atom": 20.33, "magnetic_order": "none", "dimensions_of_bonding": 3, "is_polar": false, "nearest_neighbours_Å": {"Zn–Zn": 2.77, "Mg–Zn": 2.83, "La–Mg": 3.4}, "neighbours": {"La": "12 Mg (4 at 3.40 and 8 at 3.48 Å) and 8 Zn at 3.72 Å", "Mg1": "4 Zn at 2.97 Å, 9 Mg at 2.97 to 3.48 Å and 1 La at 3.40 Å", "Mg2": "4 Zn at 2.83 Å, 6 Mg (2 at 2.99, 2 at 3.05 and 2 at 3.14 Å) and 2 La at 3.48 Å [distorted icosahedron]", "Zn": "2 Zn at 2.77 Å, 8 Mg (4 at 2.83 and 4 at 2.97 Å) and 2 La at 3.72 Å [icosahedron]"}, "lowest_mixture_of_other_formulas": [{"formula": "LaMg9Zn3", "space_group": "C2/m", "share_of_atoms": 0.5, "formation_energy_eV_per_atom": -0.144, "structure_is_from": "Alexandria"}, {"formula": "LaMg7Zn5", "space_group": "Imm2", "share_of_atoms": 0.5, "formation_energy_eV_per_atom": -0.184, "structure_is_from": "Alexandria"}], "energy_above_that_mixture_meV_per_atom": -7}, "structure": {"cell": {"a": 9.772, "c": 5.535}, "sites": [["La", "2a", 0, 0, 0], ["Mg", "8i", 0.3478, 0, 0], ["Mg", "8j", 0.2835, 0.5, 0], ["Zn", "8f", 0.25, 0.25, 0.25]], "relaxed_in": "r²SCAN", "before_relaxation": {"source": "a calculated one from the Alexandria database", "space_group": "I4/mmm", "cell": {"a": 9.77, "c": 5.653}, "sites": [["La", "2a", 0, 0, 0], ["Mg", "8i", 0.3471, 0, 0], ["Mg", "8j", 0.2832, 0.5, 0], ["Zn", "8f", 0.25, 0.25, 0.25]]}}, "notes_on_the_results": {"notes": ["The relaxed crystal is itself among the listed phases, one from Alexandria.", "No lower state came from starting with parallel spins."]}, "run_times": {"relaxation_and_ground_state": ["The learned potential PET-MAD, first guess at the structure, which DFT may not use (13 atoms): 11 s on 4 vCPUs (Intel Xeon).", "r²SCAN single point, 5 runs (13 atoms): from 14 s (160 k-points, light settings) to 23 s (160 k-points, spin-polarised, light settings) on 4 vCPUs (AMD EPYC), summing to 88 s.", "r²SCAN relaxation, 2 runs (13 atoms): 12 s (160 k-points, 5 steps) and 13 s (360 k-points, 4 steps) on 16 vCPUs (AMD EPYC).", "r²SCAN single point with band energies (13 atoms, 160 k-points, bands at 84 k-points): 10 s on 16 vCPUs (AMD EPYC).", "Together these used 16 vCPU-minutes."]}}